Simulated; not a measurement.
{"formula": "CsHgF5", "space_group": "Imma", "property": "orbital make-up of the electronic states", "method": {"name": "r²SCAN, with Löwdin's projections of the states", "program": "our DFT code", "known_error": "In our tests on 61 crystals, our DFT code and VASP agreed within 0.05 eV on a centre and 1 point on a share nine times in ten, but another choice of orbitals often changes a share by 10 to 60% of itself, and typically moves a centre by 0.1 eV, or by 0.3 for an early metal's d and 0.7 for a metal's p."}, "notes": ["Our DFT code projects the states on free atoms' orbitals, made orthogonal by Löwdin's method, and our own script averages over energy, so counts and shares are approximate.", "A shell's centre is the mean energy of the middle 80% of its filled states, over all its element's atoms, and its marks are the means around their 10% and 90% points. Its count includes its share of the bonds, so a formally empty shell has one too.", "What a shell has below the lowest energy that is counted, as in the 2s bands of N, O and F, is left out, so its count can be short.", "Energies are from the Fermi level, and states are counted down to −12 eV, or −17 for Cs 5p and Hg 5d. A shell may have gaps between its marks, so its centre is a mean and needn't be a level. Weight in a distant band can pull a mark far out, and the centre too.", "Densities of states are of both spins, and are converged to about 5%, except beside narrow peaks and in dips. Those at the Fermi level are averaged over about 0.1 eV, so beside a steep edge they take in its tail.", "The empty d shell of Cs isn't projected on, though those of Ca, Sr and Ba are. So the other atoms' figures take in part of that weight, and can read up to about a fifth higher than they would beside one of those three.", "The rest of the states lies in shells that aren't named, such as most elements' outer s, or in no orbital, as between the atoms. Most metals' empty p shells aren't projected on, so their neighbours' counts and shares take in part of that weight.", "These states are calculated without spin–orbit coupling, which would split Cs 5p and Hg 5d.", "The remaining notes are on the crystal's structure and ground state.", "Without a U, r²SCAN can turn an insulating oxide or halide with moments into a metal.", "r²SCAN can give a metal moments that are too large, or that the real one lacks, and can choose the wrong order."], "caution": "The crystal's structure or ground state is in some doubt; see the notes after the results.", "values": {"filled_shells": {"Cs 5p": {"electrons_per_atom": 6.0, "centre_eV": -5.42, "lower_mark_eV": -5.7, "upper_mark_eV": -4.2}, "Hg 5d": {"electrons_per_atom": 9.1, "centre_eV": -6.86, "lower_mark_eV": -8.3, "upper_mark_eV": -3.0}, "F 2p": {"electrons_per_atom": 5.6, "centre_eV": -2.93, "lower_mark_eV": -5.9, "upper_mark_eV": -1.1}}, "states_at_the_fermi_level_per_eV_per_atom": 0.42, "mean_states_per_eV_per_atom_in_ranges_from_the_fermi_level": {"−1.5 to 0 eV": 0.51, "−0.3 to 0 eV": 0.24, "0 to 0.3 eV": 0.78, "0 to 1.5 eV": 0.19}, "shares_at_the_fermi_level_percent": {"F 2p": 68, "Hg 5d": 29, "the rest": 3}, "states_at_the_fermi_level_per_eV_per_atom_of_its_element": {"Hg 5d": 0.84, "F 2p": 0.4}}, "structure": {"cell": {"a": 7.975, "b": 9.08, "c": 8.011}, "sites": [["Cs", "4e", 0, 0.25, 0.4535], ["Hg", "4a", 0, 0, 0], ["F", "4e", 0, 0.25, 0.0834], ["F", "8f", 0.2441, 0, 0], ["F", "8h", 0, 0.0481, 0.7636]], "relaxed_in": "r²SCAN", "starting_structure": "a calculated one from the Alexandria database"}, "ground_state": {"method": "r²SCAN", "program": "our DFT code", "energy_above_hull_meV_per_atom": 8, "magnetic_order": "ferromagnetic", "kind_of_order_is_decided_in_this_method": false}, "notes_on_the_results": {"notes": ["Within 1.5 eV of the Fermi level the density of states, per eV and atom and averaged over about 0.1 eV, is highest (1.55) at −1.20 eV. It stays above half of that from −1.38 to −1.07 eV. Within 1.5 eV of the Fermi level it is lowest (0.000) at the upper end of that range.", "The remaining notes are on the crystal's structure and ground state.", "The magnetic order is undecided, since the lowest states are too close to rank with confidence."]}, "run_times": {"this_property": ["Our DFT code, r²SCAN single point with density of states (14 atoms, 7×7×7 k-mesh, 12×12×12 k-mesh for the density of states, spin-polarised): 3.0 min on 16 vCPUs (Intel Xeon)."]}}